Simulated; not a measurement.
{"subject": "A step of wet etching: the Si–N bond of SiF₃–NHSi(NH₂)₃, attacked in water by HF with H₃O⁺, with 3 further water molecules", "context": "The cluster is a free molecule that stands for one site of silicon nitride, with no lattice to hold it. The etchant is met in acidified HF. Clusters and etchants are crossed systematically, so this needn't be a workable etch, and one step's rate isn't a film's etch rate.", "cluster_smiles": "N[Si](N)(N)[NH:2][Si:1](F)(F)F", "etchant_smiles": "[FH:3].[OH3+]", "numbered_atoms": "1 is the centre, 2 leaves it, and 3 or an atom like it attacks. Protons on N, O, S and halogens are free to move, so the names are of the starting forms.", "total_charge": 1, "method": {"search": "A learned potential (OrbMol-v2), with a correction for the solvent that we fitted to DFT, searched at random for the complexes, intermediates and saddles, with protons passing directly or by way of the other molecules. It kept only paths on which the named etchant breaks the named bond, though a water may bind the centre too, and which leave the cluster's other bonds whole. So an attack by another of the molecules, on another bond or on a capping group may be faster. Most of that search ran on a quicker network that we taught to copy the potential, which then refined the lowest. All structures are closed shells, so no path by way of radicals, or of the solid's own electrons and holes, was searched.", "structures_and_vibrations": "B3LYP-D4 in PySCF, in a C-PCM continuum of water with SMD's radii (but at least 2 Å for metals), then converged the lowest candidates, followed each saddle downhill to both its ends by relaxations in short steps, and gave the vibrations, by differences of its forces. Its basis is def2-SVP on H to F, and def2-TZVP on heavier atoms without the main groups' f functions, with diffuse functions on N, chalcogens and halogens. Every structure, vibration and energy here is from DFT or beyond. ", "energies": "Final energies are single points by PySCF, in the def2-TZVPD basis with density fitting, in SMD's continuum of water at 25 °C, with SMD18's radii for Br and I and at least 2 Å for each metal. Elements past Kr have def2's scalar-relativistic core potentials, and there is no other relativity, no spin–orbit coupling and no counterpoise correction. The second continuum is C-PCM, with 1.2 times the van der Waals radii (1.32 Å for H, and at least 2.4 Å for metals) and no surface tensions. The values in a vacuum are on the same structures. There most ions with two or more negative charges don't bind their last electrons, which only the basis holds in. CCSD(T) is a composite estimate of its basis limit in a vacuum, with ωB97M-V's solvation energy added: Hartree–Fock in quadruple zeta, MP2's correlation extrapolated from triple and quadruple zeta (both by PySCF), and Psi4's DLPNO-CCSD(T) less its local MP2 in triple zeta, with its normal cut-offs, but for a tight one on pairs and looser ones on triples. The bases are jun-cc-pV(n+d)Z for H, B to F and Al to Cl, cc-pwCVnZ for the d block, and aug-cc-pwCVnZ less its highest diffuse shell for the heavier p block, with core potentials from Cu on. The d block's outer cores and the heavier p block's d shells are correlated, and other cores are frozen. On 14 small reactions of ours, the local approximation was 0.014 eV (0.6% of their mean size) from canonical CCSD(T) on average, and at most 0.04 eV (3%), and bound every complex a little too weakly.", "charges_and_bond_orders": "Charges, Wiberg's bond orders (both in intrinsic atomic orbitals) and frontier levels are ωB97M-V's in SMD. Atoms are numbered by their lines in that point's own structure, and angles are in degrees.", "free_energies": "A free energy adds to each method's energy the zero-point and thermal terms of a rigid rotor and harmonic oscillator, with Grimme's free-rotor entropy for soft modes, at 1 mol/L. Each state is the lowest arrangement that was found for it, with no symmetry number or entropy of conformers, so values are for one bond. Changes of conformer and of hydrogen bonds, the moves of protons away from an intermediate's centre or within the reactants' and products' complexes, and a metal's uptake of water are all taken to be fast.", "barriers_and_rates": "The barrier is the largest rise in free energy along the path, from the separate reactants, their complex, or any intermediate that is reached before that rise's top. B3LYP-D4, with estimated thermal terms, judges which minima off the path are so reached. But where such a minimum seemed deep enough to raise the barrier, and its way in lay within about 30 kJ/mol of that top, ωB97M-V at 25 °C settles it for all methods. Every method's barrier is along the path that is lowest by ωB97M-V, which needn't be its own lowest. Rates are Eyring's, with no tunnelling or recrossing. The continuum is that of pure water at 25 °C at every temperature, which is a rough stand-in for a hot or concentrated bath, and its own entropy is counted in the energy. Bringing molecules together costs a gas's entropy here, so a barrier from the separate reactants probably grows too fast with temperature, by roughly 15 kJ/mol in 100 K, and these rates give no reliable activation energy."}, "known_errors": "These calculations missed their check against measurements, in every method. On 31 measured rates of molecules in water, ωB97M-V's barriers are 13 kJ/mol (17%) off on average, which is over a hundredfold in rate. It orders 49 of 53 clearly different pairs of molecules' rates rightly, but its differences are about as far off as the measured ones are large. Against 19 etch rates of Si, Ge and their compounds, each taken as one site's barrier, it's 27 kJ/mol (30%) off, and orders only 16 of 21 clear pairs rightly, so it doesn't predict selectivities. Its 22 activation energies are 30 kJ/mol (51%) too low on average. No molecule tested an oxidation, fluoride's attack on Si, or any bond of Si or Ge but Si–O, and nothing tested HfO₂, ZrO₂, a low-k film or any III–V compound but AlN. For Si–N bonds, ωB97M-V's barriers are 38 kJ/mol (40%) too low on average against six etch rates of silicon nitride, and they wrongly make it faster than silica in dilute HF. In our own tests, three new searches in place of the one, with an earlier and less thorough way of following them up, moved 102 barriers by 4 kJ/mol (6%) on average, 13 of them by over 10, and by at most 26. Converging and vibrating the structures again in a triple-zeta basis on every atom moved 21 smaller cases' barriers by 1.2 kJ/mol (1.4%) on average, and by at most 4. The forces leave out the grid's response. Adding it, on a finer grid, moved 34 structures' free energies by 0.3 kJ/mol on average (0.4% of a typical barrier), and by at most 3.", "separate_reactants": {"about": "The zero of every level is the cluster alone at 1 mol/L, and the etchant together with its waters at 1 mol/L, each in the continuum. That leaves out the coming together of HF and H₃O⁺ from a dilute bath, whose free energy is +21 kJ/mol by ωB97M-V at 1 mol/L, from three waters round each.", "cluster": {"centre": "Si6", "centre's_charge": 2.07, "centre's_neighbours": [{"atoms": "Si6–N5", "group": "NH(Si), which leaves", "length_ang": 1.663, "bond_order": 0.88, "charge": -1.23, "hydrogen_bonds_accepted": 0}, {"atoms": "Si6–F7", "group": "F", "length_ang": 1.598, "bond_order": 0.64, "charge": -0.58, "hydrogen_bonds_accepted": 0, "angle_from_the_leaving_atom": 115}, {"atoms": "Si6–F8", "group": "F", "length_ang": 1.597, "bond_order": 0.64, "charge": -0.57, "hydrogen_bonds_accepted": 0, "angle_from_the_leaving_atom": 115}, {"atoms": "Si6–F9", "group": "F", "length_ang": 1.597, "bond_order": 0.65, "charge": -0.57, "hydrogen_bonds_accepted": 0, "angle_from_the_leaving_atom": 111}], "highest_filled_eV": -9.478, "lowest_empty_eV": 0.656}, "etchant_with_its_waters": {"molecules": "HF + H₃O⁺ + 3 H₂O", "highest_filled_eV": -12.274, "imaginary_modes_counted_as_real_per_cm": ["30i"]}}, "mechanism": "associative: the centre takes a new group, and the bond breaks afterwards", "lowest_path_found": [{"point": "the reactants' complex", "molecules": "Si₂H₈N₄F₃⁺ + HF + 4 H₂O", "free_energy_at_25_C_kJ_per_mol": {"ωB97M-V": -30.7, "PBE0-D3(BJ)": -32.4, "r²SCAN-D4": -28.9, "LC-ωPBE-D3(BJ)": -30.4, "ωB97M-V in C-PCM": -37.9}, "energy_without_thermal_terms_by_ωB97M-V_kJ_per_mol": -94.2, "centre": "Si6", "centre's_charge": 2.08, "centre's_neighbours": [{"atoms": "Si6–N5", "group": "NH(Si), which leaves", "length_ang": 1.666, "bond_order": 0.85, "charge": -1.24, "hydrogen_bonds_accepted": 0}, {"atoms": "Si6–F7", "group": "F", "length_ang": 1.589, "bond_order": 0.66, "charge": -0.57, "hydrogen_bonds_accepted": 0, "angle_from_the_leaving_atom": 111}, {"atoms": "Si6–F8", "group": "F", "length_ang": 1.592, "bond_order": 0.65, "charge": -0.57, "hydrogen_bonds_accepted": 0, "angle_from_the_leaving_atom": 114}, {"atoms": "Si6–F9", "group": "F", "length_ang": 1.6, "bond_order": 0.64, "charge": -0.57, "hydrogen_bonds_accepted": 1, "angle_from_the_leaving_atom": 115}]}, {"point": "saddle 1", "what": "Between the two ends of its descents, Si6–F10 forms, H22 moves from F10 to O13 and H29 moves from O13 to O14.", "unstable_mode_per_cm": "84i", "that_mode_mostly_changes": ["Si6–F10", "F10–H22"], "free_energy_at_25_C_kJ_per_mol": {"ωB97M-V": -16.6, "PBE0-D3(BJ)": -18.9, "r²SCAN-D4": -23.8, "LC-ωPBE-D3(BJ)": -16.6, "ωB97M-V in C-PCM": -12.9}, "energy_without_thermal_terms_by_ωB97M-V_kJ_per_mol": -90.5, "centre": "Si6", "centre's_charge": 2.06, "centre's_neighbours": [{"atoms": "Si6–N5", "group": "NH(Si), which leaves", "length_ang": 1.68, "bond_order": 0.82, "charge": -1.2, "hydrogen_bonds_accepted": 0}, {"atoms": "Si6–F7", "group": "F", "length_ang": 1.608, "bond_order": 0.62, "charge": -0.59, "hydrogen_bonds_accepted": 0, "angle_from_the_leaving_atom": 106}, {"atoms": "Si6–F8", "group": "F", "length_ang": 1.594, "bond_order": 0.65, "charge": -0.57, "hydrogen_bonds_accepted": 0, "angle_from_the_leaving_atom": 119}, {"atoms": "Si6–F9", "group": "F", "length_ang": 1.593, "bond_order": 0.65, "charge": -0.57, "hydrogen_bonds_accepted": 0, "angle_from_the_leaving_atom": 117}, {"atoms": "Si6–F10", "group": "F", "length_ang": 2.507, "bond_order": 0.12, "charge": -0.62, "hydrogen_bonds_accepted": 2, "angle_from_the_leaving_atom": 78}], "other_changing_bonds": [{"atoms": "F10–H22", "length_ang": 1.261, "bond_order": 0.31}, {"atoms": "O13–H22", "length_ang": 1.11, "bond_order": 0.52}, {"atoms": "O13–H29", "length_ang": 1.049, "bond_order": 0.61}, {"atoms": "O14–H29", "length_ang": 1.475, "bond_order": 0.23}]}, {"point": "intermediate 1", "what": "an adduct", "molecules": "Si₂H₉N₄F₄⁺ + 4 H₂O", "free_energy_at_25_C_kJ_per_mol": {"ωB97M-V": -82.9, "PBE0-D3(BJ)": -77.5, "r²SCAN-D4": -77.8, "LC-ωPBE-D3(BJ)": -83.1, "ωB97M-V in C-PCM": -85.4}, "energy_without_thermal_terms_by_ωB97M-V_kJ_per_mol": -161.1, "centre": "Si6", "centre's_charge": 2.02, "centre's_neighbours": [{"atoms": "Si6–N5", "group": "NH(Si), which leaves", "length_ang": 1.732, "bond_order": 0.72, "charge": -1.19, "hydrogen_bonds_accepted": 0}, {"atoms": "Si6–F7", "group": "F", "length_ang": 1.641, "bond_order": 0.59, "charge": -0.59, "hydrogen_bonds_accepted": 0, "angle_from_the_leaving_atom": 121}, {"atoms": "Si6–F8", "group": "F", "length_ang": 1.707, "bond_order": 0.5, "charge": -0.62, "hydrogen_bonds_accepted": 1, "angle_from_the_leaving_atom": 91}, {"atoms": "Si6–F9", "group": "F", "length_ang": 1.703, "bond_order": 0.49, "charge": -0.64, "hydrogen_bonds_accepted": 0, "angle_from_the_leaving_atom": 90}, {"atoms": "Si6–F10", "group": "F", "length_ang": 1.63, "bond_order": 0.61, "charge": -0.59, "hydrogen_bonds_accepted": 0, "angle_from_the_leaving_atom": 124}]}, {"point": "saddle 2", "what": "Between the two ends of its descents, H26 moves from O12 to N5.", "unstable_mode_per_cm": "930i", "that_mode_mostly_changes": ["O12–H26", "N5–H26"], "free_energy_at_25_C_kJ_per_mol": {"ωB97M-V": -40.3, "PBE0-D3(BJ)": -42.2, "r²SCAN-D4": -45.5, "LC-ωPBE-D3(BJ)": -43.4, "ωB97M-V in C-PCM": -40.2}, "energy_without_thermal_terms_by_ωB97M-V_kJ_per_mol": -110.3, "centre": "Si6", "centre's_charge": 2.04, "centre's_neighbours": [{"atoms": "Si6–N5", "group": "NH₂(Si), which leaves", "length_ang": 1.807, "bond_order": 0.6, "charge": -1.08, "hydrogen_bonds_accepted": 0}, {"atoms": "Si6–F7", "group": "F", "length_ang": 1.626, "bond_order": 0.62, "charge": -0.59, "hydrogen_bonds_accepted": 0, "angle_from_the_leaving_atom": 119}, {"atoms": "Si6–F8", "group": "F", "length_ang": 1.625, "bond_order": 0.62, "charge": -0.59, "hydrogen_bonds_accepted": 0, "angle_from_the_leaving_atom": 122}, {"atoms": "Si6–F9", "group": "F", "length_ang": 1.676, "bond_order": 0.54, "charge": -0.64, "hydrogen_bonds_accepted": 0, "angle_from_the_leaving_atom": 90}, {"atoms": "Si6–F10", "group": "F", "length_ang": 1.7, "bond_order": 0.49, "charge": -0.61, "hydrogen_bonds_accepted": 1, "angle_from_the_leaving_atom": 89}], "other_changing_bonds": [{"atoms": "N5–H26", "length_ang": 1.26, "bond_order": 0.46}, {"atoms": "O12–H26", "length_ang": 1.271, "bond_order": 0.38}], "other_imaginary_modes_counted_as_real_per_cm": ["26i"]}, {"point": "intermediate 2", "what": "an adduct", "molecules": "Si₂H₉N₄F₄⁺ + 4 H₂O", "free_energy_at_25_C_kJ_per_mol": {"ωB97M-V": -64.1, "PBE0-D3(BJ)": -58.4, "r²SCAN-D4": -59.2, "LC-ωPBE-D3(BJ)": -63.4, "ωB97M-V in C-PCM": -65.5}, "energy_without_thermal_terms_by_ωB97M-V_kJ_per_mol": -140.0, "centre": "Si6", "centre's_charge": 2.07, "centre's_neighbours": [{"atoms": "Si6–N5", "group": "NH₂(Si), which leaves", "length_ang": 1.925, "bond_order": 0.47, "charge": -0.98, "hydrogen_bonds_accepted": 0}, {"atoms": "Si6–F7", "group": "F", "length_ang": 1.626, "bond_order": 0.6, "charge": -0.59, "hydrogen_bonds_accepted": 0, "angle_from_the_leaving_atom": 88}, {"atoms": "Si6–F8", "group": "F", "length_ang": 1.656, "bond_order": 0.58, "charge": -0.62, "hydrogen_bonds_accepted": 0, "angle_from_the_leaving_atom": 179}, {"atoms": "Si6–F9", "group": "F", "length_ang": 1.625, "bond_order": 0.6, "charge": -0.59, "hydrogen_bonds_accepted": 0, "angle_from_the_leaving_atom": 88}, {"atoms": "Si6–F10", "group": "F", "length_ang": 1.622, "bond_order": 0.61, "charge": -0.59, "hydrogen_bonds_accepted": 0, "angle_from_the_leaving_atom": 88}]}, {"point": "saddle 3", "what": "Between the two ends of its descents, Si6–O14 forms.", "unstable_mode_per_cm": "82i", "that_mode_mostly_changes": ["Si6–O14"], "free_energy_at_25_C_kJ_per_mol": {"ωB97M-V": -50.4, "PBE0-D3(BJ)": -43.9, "r²SCAN-D4": -48.5, "LC-ωPBE-D3(BJ)": -46.7, "ωB97M-V in C-PCM": -56.8}, "energy_without_thermal_terms_by_ωB97M-V_kJ_per_mol": -130.3, "centre": "Si6", "centre's_charge": 2.05, "centre's_neighbours": [{"atoms": "Si6–N5", "group": "NH₂(Si), which leaves", "length_ang": 1.955, "bond_order": 0.46, "charge": -0.97, "hydrogen_bonds_accepted": 0}, {"atoms": "Si6–F7", "group": "F", "length_ang": 1.62, "bond_order": 0.6, "charge": -0.59, "hydrogen_bonds_accepted": 0, "angle_from_the_leaving_atom": 91}, {"atoms": "Si6–F8", "group": "F", "length_ang": 1.649, "bond_order": 0.59, "charge": -0.61, "hydrogen_bonds_accepted": 0, "angle_from_the_leaving_atom": 173}, {"atoms": "Si6–F9", "group": "F", "length_ang": 1.626, "bond_order": 0.6, "charge": -0.59, "hydrogen_bonds_accepted": 0, "angle_from_the_leaving_atom": 86}, {"atoms": "Si6–F10", "group": "F", "length_ang": 1.632, "bond_order": 0.58, "charge": -0.59, "hydrogen_bonds_accepted": 0, "angle_from_the_leaving_atom": 87}, {"atoms": "Si6–O14", "group": "OH₂", "length_ang": 3.042, "bond_order": 0.05, "charge": -0.76, "hydrogen_bonds_accepted": 1, "angle_from_the_leaving_atom": 89}], "other_imaginary_modes_counted_as_real_per_cm": ["13i"]}, {"point": "intermediate 3", "what": "an adduct", "molecules": "Si₂H₁₁N₄OF₄⁺ + 3 H₂O", "free_energy_at_25_C_kJ_per_mol": {"ωB97M-V": -93.3, "PBE0-D3(BJ)": -83.4, "r²SCAN-D4": -89.6, "LC-ωPBE-D3(BJ)": -93.9, "ωB97M-V in C-PCM": -95.6}, "energy_without_thermal_terms_by_ωB97M-V_kJ_per_mol": -177.8, "centre": "Si6", "centre's_charge": 1.98, "centre's_neighbours": [{"atoms": "Si6–N5", "group": "NH₂(Si), which leaves", "length_ang": 1.982, "bond_order": 0.42, "charge": -0.96, "hydrogen_bonds_accepted": 0}, {"atoms": "Si6–F7", "group": "F", "length_ang": 1.675, "bond_order": 0.53, "charge": -0.62, "hydrogen_bonds_accepted": 0, "angle_from_the_leaving_atom": 89}, {"atoms": "Si6–F8", "group": "F", "length_ang": 1.67, "bond_order": 0.55, "charge": -0.63, "hydrogen_bonds_accepted": 0, "angle_from_the_leaving_atom": 178}, {"atoms": "Si6–F9", "group": "F", "length_ang": 1.676, "bond_order": 0.53, "charge": -0.64, "hydrogen_bonds_accepted": 0, "angle_from_the_leaving_atom": 87}, {"atoms": "Si6–F10", "group": "F", "length_ang": 1.688, "bond_order": 0.5, "charge": -0.62, "hydrogen_bonds_accepted": 1, "angle_from_the_leaving_atom": 88}, {"atoms": "Si6–O14", "group": "OH₂", "length_ang": 1.86, "bond_order": 0.42, "charge": -0.7, "hydrogen_bonds_accepted": 0, "angle_from_the_leaving_atom": 87}], "imaginary_modes_counted_as_real_per_cm": ["79i"]}, {"point": "saddle 4", "what": "Between the two ends of its descents, H30 moves from O14 to O13.", "unstable_mode_per_cm": "375i", "that_mode_mostly_changes": ["O14–H30", "O13–H30"], "free_energy_at_25_C_kJ_per_mol": {"ωB97M-V": -91.7, "PBE0-D3(BJ)": -84.6, "r²SCAN-D4": -93.2, "LC-ωPBE-D3(BJ)": -94.3, "ωB97M-V in C-PCM": -88.2}, "energy_without_thermal_terms_by_ωB97M-V_kJ_per_mol": -168.0, "note": "By ωB97M-V, with the thermal terms, it lies under a neighbouring minimum, and so is no barrier from that side.", "centre": "Si6", "centre's_charge": 1.98, "centre's_neighbours": [{"atoms": "Si6–N5", "group": "NH₂(Si), which leaves", "length_ang": 2.025, "bond_order": 0.39, "charge": -0.96, "hydrogen_bonds_accepted": 0}, {"atoms": "Si6–F7", "group": "F", "length_ang": 1.686, "bond_order": 0.52, "charge": -0.63, "hydrogen_bonds_accepted": 0, "angle_from_the_leaving_atom": 87}, {"atoms": "Si6–F8", "group": "F", "length_ang": 1.674, "bond_order": 0.55, "charge": -0.63, "hydrogen_bonds_accepted": 0, "angle_from_the_leaving_atom": 179}, {"atoms": "Si6–F9", "group": "F", "length_ang": 1.706, "bond_order": 0.48, "charge": -0.61, "hydrogen_bonds_accepted": 2, "angle_from_the_leaving_atom": 88}, {"atoms": "Si6–F10", "group": "F", "length_ang": 1.685, "bond_order": 0.52, "charge": -0.64, "hydrogen_bonds_accepted": 0, "angle_from_the_leaving_atom": 87}, {"atoms": "Si6–O14", "group": "OH", "length_ang": 1.782, "bond_order": 0.5, "charge": -0.79, "hydrogen_bonds_accepted": 1, "angle_from_the_leaving_atom": 88}], "other_changing_bonds": [{"atoms": "O13–H30", "length_ang": 1.177, "bond_order": 0.45}, {"atoms": "O14–H30", "length_ang": 1.231, "bond_order": 0.39}]}, {"point": "intermediate 4", "what": "an adduct", "molecules": "Si₂H₁₀N₄OF₄ + H₃O⁺ + 2 H₂O", "free_energy_at_25_C_kJ_per_mol": {"ωB97M-V": -83.4, "PBE0-D3(BJ)": -73.9, "r²SCAN-D4": -84.6, "LC-ωPBE-D3(BJ)": -84.2, "ωB97M-V in C-PCM": -79.4}, "energy_without_thermal_terms_by_ωB97M-V_kJ_per_mol": -172.8, "centre": "Si6", "centre's_charge": 1.97, "centre's_neighbours": [{"atoms": "Si6–N5", "group": "NH₂(Si), which leaves", "length_ang": 2.009, "bond_order": 0.39, "charge": -0.96, "hydrogen_bonds_accepted": 0}, {"atoms": "Si6–F7", "group": "F", "length_ang": 1.686, "bond_order": 0.52, "charge": -0.64, "hydrogen_bonds_accepted": 0, "angle_from_the_leaving_atom": 87}, {"atoms": "Si6–F8", "group": "F", "length_ang": 1.687, "bond_order": 0.53, "charge": -0.64, "hydrogen_bonds_accepted": 0, "angle_from_the_leaving_atom": 87}, {"atoms": "Si6–F9", "group": "F", "length_ang": 1.695, "bond_order": 0.49, "charge": -0.63, "hydrogen_bonds_accepted": 0, "angle_from_the_leaving_atom": 88}, {"atoms": "Si6–F10", "group": "F", "length_ang": 1.701, "bond_order": 0.51, "charge": -0.6, "hydrogen_bonds_accepted": 1, "angle_from_the_leaving_atom": 178}, {"atoms": "Si6–O14", "group": "OH", "length_ang": 1.776, "bond_order": 0.52, "charge": -0.84, "hydrogen_bonds_accepted": 2, "angle_from_the_leaving_atom": 89}]}, {"point": "saddle 5", "what": "Between the two ends of its descents, Si6–N5 breaks.", "unstable_mode_per_cm": "55i", "that_mode_mostly_changes": ["N5–Si6"], "free_energy_at_25_C_kJ_per_mol": {"ωB97M-V": -75.0, "PBE0-D3(BJ)": -65.3, "r²SCAN-D4": -70.7, "LC-ωPBE-D3(BJ)": -73.3, "ωB97M-V in C-PCM": -73.8}, "energy_without_thermal_terms_by_ωB97M-V_kJ_per_mol": -157.4, "centre": "Si6", "centre's_charge": 2.0, "centre's_neighbours": [{"atoms": "Si6–N5", "group": "NH₂(Si), which leaves", "length_ang": 2.511, "bond_order": 0.16, "charge": -0.99, "hydrogen_bonds_accepted": 0}, {"atoms": "Si6–F7", "group": "F", "length_ang": 1.673, "bond_order": 0.54, "charge": -0.63, "hydrogen_bonds_accepted": 0, "angle_from_the_leaving_atom": 81}, {"atoms": "Si6–F8", "group": "F", "length_ang": 1.687, "bond_order": 0.51, "charge": -0.62, "hydrogen_bonds_accepted": 1, "angle_from_the_leaving_atom": 85}, {"atoms": "Si6–F9", "group": "F", "length_ang": 1.644, "bond_order": 0.57, "charge": -0.62, "hydrogen_bonds_accepted": 0, "angle_from_the_leaving_atom": 175}, {"atoms": "Si6–F10", "group": "F", "length_ang": 1.687, "bond_order": 0.53, "charge": -0.6, "hydrogen_bonds_accepted": 1, "angle_from_the_leaving_atom": 79}, {"atoms": "Si6–O12", "group": "OH", "length_ang": 1.709, "bond_order": 0.63, "charge": -0.9, "hydrogen_bonds_accepted": 1, "angle_from_the_leaving_atom": 83}]}, {"point": "the products' complex", "molecules": "SiHOF₄⁻ + SiH₁₀N₄²⁺ + 3 H₂O", "free_energy_at_25_C_kJ_per_mol": {"ωB97M-V": -101.1, "PBE0-D3(BJ)": -99.1, "r²SCAN-D4": -101.8, "LC-ωPBE-D3(BJ)": -101.9, "ωB97M-V in C-PCM": -105.1}, "energy_without_thermal_terms_by_ωB97M-V_kJ_per_mol": -181.4, "centre": "Si6", "centre's_charge": 2.05, "centre's_neighbours": [{"atoms": "Si6–N5", "group": "NH₃(Si), which leaves", "length_ang": 4.077, "bond_order": 0, "charge": -0.81, "hydrogen_bonds_accepted": 0}, {"atoms": "Si6–F7", "group": "F", "length_ang": 1.706, "bond_order": 0.49, "charge": -0.62, "hydrogen_bonds_accepted": 1}, {"atoms": "Si6–F8", "group": "F", "length_ang": 1.681, "bond_order": 0.54, "charge": -0.64, "hydrogen_bonds_accepted": 0}, {"atoms": "Si6–F9", "group": "F", "length_ang": 1.628, "bond_order": 0.61, "charge": -0.6, "hydrogen_bonds_accepted": 0}, {"atoms": "Si6–F10", "group": "F", "length_ang": 1.634, "bond_order": 0.6, "charge": -0.59, "hydrogen_bonds_accepted": 0}, {"atoms": "Si6–O14", "group": "OH", "length_ang": 1.675, "bond_order": 0.67, "charge": -0.87, "hydrogen_bonds_accepted": 2}]}], "barrier": {"at_25_C_kJ_per_mol": {"ωB97M-V": 42.6, "PBE0-D3(BJ)": 35.3, "r²SCAN-D4": 32.3, "LC-ωPBE-D3(BJ)": 39.7, "ωB97M-V in C-PCM": 45.1}, "range_over_the_methods_kJ_per_mol": 12.8, "that_range_as_percent_of_ωB97M-V's_barrier": 30, "by_ωB97M-V_it_runs": "from intermediate 1 to saddle 2", "its_parts_by_ωB97M-V_kJ_per_mol": {"energy_in_a_vacuum": 19.1, "the_continuum": 31.7, "zero_point_energy": -11.6, "thermal_enthalpy": -2.5, "minus_T_times_entropy": 5.9}, "the_same_rise_by_the_structures'_B3LYP-D4_kJ_per_mol": 38.9}, "rates": [{"celsius": 25, "barrier_by_ωB97M-V_kJ_per_mol": 42.6, "log10_of_the_rate_per_second_with_1_mol_per_L_of_etchant_with_its_parts_together": {"ωB97M-V": 5.3, "PBE0-D3(BJ)": 6.6, "r²SCAN-D4": 7.1, "LC-ωPBE-D3(BJ)": 5.8, "ωB97M-V in C-PCM": 4.9}}, {"celsius": 80, "barrier_by_ωB97M-V_kJ_per_mol": 43.6, "log10_of_the_rate_per_second_with_1_mol_per_L_of_etchant_with_its_parts_together": {"ωB97M-V": 6.4, "PBE0-D3(BJ)": 7.5, "r²SCAN-D4": 8.0, "LC-ωPBE-D3(BJ)": 6.9, "ωB97M-V in C-PCM": 6.0}}], "net_reaction": {"about": "That bond's reaction with the neutral reagent, between separate molecules in the continuum with no explicit water, each at 1 mol/L but for water, which is pure. Against eight measured equilibria, ωB97M-V's net reactions are 28 kJ/mol (109%) too favourable for the four in which HF replaces a borate's OH, and 6 (47%) off on average for the rest. Against the NBS tables (Wagman et al., J. Phys. Chem. Ref. Data 11, Suppl. 2, 1982), ωB97M-V in SMD hydrates a lone HF 14 kJ/mol (43%) too weakly, and a water 4 kJ/mol (16%) too strongly, which by itself makes the side with HF too high.", "smiles": "F + N[Si](N)(N)N[Si](F)(F)F >> F[Si](F)(F)F + N[Si](N)(N)N", "free_energy_at_25_C_kJ_per_mol": {"ωB97M-V": -30.4, "PBE0-D3(BJ)": -27.1, "r²SCAN-D4": -36.3, "LC-ωPBE-D3(BJ)": -23.5, "CCSD(T)": -35.8, "ωB97M-V in C-PCM": -34.6}, "energy_without_thermal_terms_by_ωB97M-V_kJ_per_mol": -21.5}, "other_saddles_or_held_points": {"about": "These are the structures' own B3LYP-D4 energies, with no thermal terms, above the reactants' complex. None is on the paths above.", "list": [{"between": ["the products' complex", "intermediate 3"], "is_a_saddle": true, "energy_kJ_per_mol": -30.5, "changing_bonds_ang": ["N–Si 3.04"]}, {"between": ["intermediate 1", "an adduct"], "is_a_saddle": true, "energy_kJ_per_mol": -25.9, "changing_bonds_ang": ["Si–O 2.88"]}, {"between": ["an adduct", "an adduct"], "is_a_saddle": true, "energy_kJ_per_mol": -2.2, "changing_bonds_ang": ["O–H 1.48", "O–H 1.04", "O–H 1.22", "O–H 1.20"]}, {"between": ["intermediate 4", "intermediate 2"], "is_a_saddle": true, "energy_kJ_per_mol": 4.5, "changing_bonds_ang": ["Si–O 2.90"]}, {"between": ["an adduct", "an adduct"], "is_a_saddle": true, "energy_kJ_per_mol": 6.5, "changing_bonds_ang": ["Si–F 2.33"]}, {"between": ["the reactants' complex", "an adduct"], "is_a_saddle": true, "energy_kJ_per_mol": 16.3, "changing_bonds_ang": ["Si–O 3.01"]}]}, "starts_in_the_search": 9360, "series": ["SiF₃ bound to N, in which what changes is the group that leaves", "SiF₃–NHSi(NH₂)₃ with each etchant"], "structures_ang": {"the separate cluster": ["N 0.958 1.540 -1.154", "Si -0.173 0.371 -0.635", "N -1.023 1.132 0.652", "N -0.908 -0.220 -2.062", "N 0.402 -1.086 0.161", "Si 0.631 -1.305 1.794", "F -0.702 -1.359 2.674", "F 1.518 -0.186 2.509", "F 1.370 -2.691 2.084", "H 1.450 2.126 -0.484", "H 1.519 1.382 -1.987", "H -1.227 2.128 0.588", "H -1.792 0.649 1.112", "H -1.236 0.429 -2.774", "H -1.487 -1.055 -2.037", "H 0.701 -1.854 -0.442"], "the reactants' complex": ["N -0.073 -1.060 1.491", "Si 1.042 -1.560 0.121", "N 0.439 -3.072 -0.307", "N 2.649 -1.567 0.610", "N 0.807 -0.326 -1.060", "Si 0.025 -0.432 -2.527", "F 0.258 0.872 -3.405", "F 0.489 -1.667 -3.417", "F -1.561 -0.612 -2.430", "F -1.151 2.932 -1.221", "O 1.405 2.436 -0.378", "O -2.678 -0.697 0.316", "O -2.018 1.924 0.769", "O 0.393 1.687 2.034", "H -1.067 -1.039 1.181", "H -0.016 -1.685 2.304", "H 0.969 -3.731 -0.871", "H -0.537 -3.343 -0.206", "H 3.285 -0.799 0.409", "H 3.011 -2.201 1.319", "H 1.147 0.624 -0.822", "H -1.555 2.481 -0.372", "H 0.145 -0.095 1.825", "H 2.128 3.024 -0.644", "H 0.590 2.792 -0.792", "H -3.521 -1.045 0.645", "H -2.666 -0.890 -0.636", "H -1.222 1.849 1.353", "H -2.312 0.995 0.599", "H 0.681 2.152 2.834", "H 0.917 2.055 1.282"], "saddle 1": ["N -1.902 0.285 -2.775", "Si -1.338 -0.176 -1.265", "N -1.517 -1.825 -0.854", "N -2.305 0.613 0.098", "N 0.251 0.390 -0.967", "Si 1.462 1.133 -1.865", "F 0.767 1.578 -3.245", "F 2.675 0.247 -2.395", "F 2.029 2.521 -1.325", "F 2.679 0.513 0.238", "O 1.470 1.880 2.173", "O -0.734 0.341 2.430", "O 2.483 -1.785 0.781", "O 0.093 -2.109 1.523", "H -2.689 -0.185 -3.216", "H -1.676 1.172 -3.219", "H -2.446 -2.162 -0.592", "H -1.085 -2.506 -1.483", "H -3.242 0.206 0.219", "H -2.447 1.617 -0.074", "H 0.564 0.173 -0.018", "H 2.611 -0.709 0.539", "H -1.809 0.536 1.022", "H 1.974 1.425 1.455", "H 1.277 2.764 1.825", "H -1.114 0.459 3.313", "H 0.051 0.952 2.379", "H 3.076 -2.016 1.516", "H 1.497 -1.935 1.105", "H -0.185 -1.272 1.972", "H -0.467 -2.127 0.706"], "intermediate 1": ["N 1.284 0.087 1.366", "Si 0.302 -1.205 0.520", "N -1.334 -0.711 1.122", "N 0.592 -2.741 1.103", "N 0.557 -0.891 -1.113", "Si -0.527 -1.168 -2.435", "F -1.731 -0.105 -2.768", "F 0.502 -0.316 -3.497", "F -1.572 -2.012 -1.388", "F -0.461 -2.463 -3.422", "O -1.999 1.597 -0.265", "O 0.631 2.403 -0.106", "O 1.519 2.137 -2.670", "O -0.319 -0.114 3.749", "H 1.014 0.159 2.366", "H 2.295 -0.097 1.334", "H -1.668 0.178 0.650", "H -2.044 -1.430 0.940", "H 0.314 -3.056 2.030", "H 1.250 -3.374 0.653", "H 1.390 -0.345 -1.333", "H 0.979 2.346 -1.035", "H 1.149 1.318 -3.057", "H -2.121 1.295 -1.180", "H -1.101 2.008 -0.250", "H -0.185 -0.803 4.419", "H 0.855 3.292 0.208", "H 1.217 2.850 -3.253", "H -0.604 0.669 4.247", "H 1.126 1.026 0.918", "H -1.309 -0.534 2.147"], "saddle 2": ["N -3.002 0.195 -0.408", "Si -1.490 0.898 -0.224", "N -0.855 0.232 1.362", "N -1.599 2.573 -0.196", "N -0.173 0.525 -1.366", "Si -0.170 -0.975 -2.374", "F 1.131 -1.950 -2.337", "F -1.447 -1.413 -3.279", "F 0.479 -0.114 -3.656", "F -0.829 -1.824 -1.056", "O 0.266 -2.430 1.325", "O 2.100 0.641 -0.263", "O 1.426 1.881 2.055", "O 2.828 -1.726 0.656", "H -3.692 0.606 -1.034", "H -3.169 -0.797 -0.257", "H -0.056 0.806 1.709", "H -1.582 0.283 2.087", "H -2.351 3.057 0.288", "H -0.816 3.187 -0.410", "H -0.057 1.329 -1.995", "H -0.145 -2.629 0.462", "H 0.004 -3.147 1.922", "H 1.956 -2.101 0.928", "H -0.518 -0.757 1.355", "H 0.947 0.549 -0.789", "H 1.991 1.170 0.568", "H 1.290 2.842 2.064", "H 1.956 1.688 2.844", "H 2.409 -0.268 0.041", "H 3.169 -2.331 -0.021"], "intermediate 2": ["N -1.530 -1.167 1.952", "Si -1.026 0.165 1.072", "N -2.101 1.446 1.114", "N 0.619 0.555 1.768", "N -0.587 -0.138 -0.643", "Si -1.908 -0.014 -2.038", "F -2.865 -0.959 -1.124", "F -3.062 0.083 -3.221", "F -1.858 1.601 -1.876", "F -0.835 -0.699 -3.044", "O 2.515 -1.082 0.394", "O 0.611 -2.788 -0.624", "O 1.522 2.946 0.580", "O 2.016 1.032 -1.309", "H -2.475 -1.536 1.875", "H -0.881 -1.849 2.338", "H -2.127 2.177 0.408", "H -2.592 1.705 1.967", "H 0.619 0.564 2.795", "H 0.939 1.505 1.448", "H -0.215 -1.110 -0.680", "H 0.787 3.518 0.308", "H 1.965 -1.824 0.049", "H 0.203 -3.456 -0.050", "H 3.341 -1.477 0.713", "H 0.753 -3.234 -1.474", "H 1.366 -0.108 1.456", "H 0.228 0.437 -0.938", "H 1.752 2.422 -0.222", "H 2.396 0.274 -0.807", "H 2.429 1.015 -2.185"], "saddle 3": ["N 1.913 0.156 -0.108", "Si 1.060 1.717 0.313", "N 1.599 2.457 1.709", "N 1.292 2.641 -1.065", "N -0.622 1.164 0.627", "Si -1.160 0.026 2.123", "F -0.642 1.128 3.191", "F -1.680 -1.066 3.244", "F -2.686 0.355 1.668", "F 0.069 -0.956 1.690", "O 0.736 -1.153 -2.239", "O -1.700 -0.163 -1.689", "O 0.155 -3.415 -0.730", "O -2.084 -2.081 0.133", "H 2.912 0.321 -0.292", "H 1.521 -0.321 -0.968", "H 2.460 2.999 1.739", "H 1.218 2.260 2.631", "H 1.092 3.639 -1.080", "H 1.327 2.243 -2.002", "H -0.998 0.723 -0.245", "H 0.839 -3.520 -0.052", "H 1.074 -1.105 -3.146", "H -1.197 2.014 0.714", "H -0.174 -0.761 -2.249", "H -2.043 -0.908 -1.129", "H -2.855 -2.664 0.200", "H 0.474 -2.683 -1.306", "H -2.439 0.152 -2.230", "H -1.320 -2.664 -0.102", "H 1.859 -0.535 0.652"], "intermediate 3": ["N 1.852 0.055 -0.187", "Si 0.937 1.569 0.280", "N 1.439 2.293 1.699", "N 1.153 2.549 -1.067", "N -0.708 0.935 0.572", "Si -1.154 -0.328 2.033", "F -0.755 0.870 3.133", "F -1.558 -1.436 3.216", "F -2.738 0.196 1.880", "F 0.434 -0.899 1.961", "O 0.636 -1.299 -2.300", "O -1.686 0.092 -2.098", "O 0.111 -3.155 -0.377", "O -1.548 -1.564 0.699", "H 2.850 0.246 -0.344", "H 1.485 -0.412 -1.057", "H 2.268 2.879 1.758", "H 1.061 2.023 2.604", "H 0.905 3.536 -1.052", "H 1.203 2.182 -2.015", "H -1.086 0.553 -0.316", "H 0.908 -3.319 0.151", "H 0.980 -1.423 -3.197", "H -1.312 1.747 0.754", "H -0.225 -0.819 -2.384", "H -2.494 -0.445 -2.113", "H -2.428 -1.971 0.715", "H 0.404 -2.592 -1.137", "H -1.856 0.822 -2.715", "H -0.857 -2.240 0.339", "H 1.780 -0.645 0.565"], "saddle 4": ["N 1.591 0.250 -0.295", "Si 0.696 1.844 -0.180", "N 0.928 2.699 1.234", "N 1.258 2.664 -1.534", "N -0.998 1.278 -0.188", "Si -1.846 0.236 1.325", "F -1.576 1.599 2.279", "F -2.546 -0.602 2.594", "F -0.291 -0.358 1.699", "F -3.322 0.841 0.785", "O 1.056 -2.794 1.618", "O 0.847 -1.340 -2.523", "O -0.410 -2.742 -0.586", "O -2.020 -1.131 0.194", "H 2.611 0.379 -0.270", "H 1.374 -0.286 -1.168", "H 1.749 3.274 1.407", "H 0.344 2.549 2.053", "H 1.075 3.657 -1.669", "H 1.485 2.197 -2.410", "H -1.173 0.725 -1.036", "H 0.221 -2.869 0.184", "H 0.877 -3.526 2.228", "H -1.605 2.100 -0.297", "H 0.575 -2.027 1.984", "H 1.543 -1.763 -3.052", "H -2.904 -1.268 -0.174", "H 0.096 -2.306 -1.323", "H 0.227 -0.959 -3.166", "H -1.200 -1.957 -0.206", "H 1.338 -0.361 0.492"], "intermediate 4": ["N 0.849 1.094 -1.109", "Si 2.177 0.220 -0.189", "N 3.635 1.053 -0.247", "N 2.329 -1.303 -0.868", "N 1.538 0.360 1.472", "Si -0.300 -0.337 1.889", "F -0.223 0.537 3.329", "F 0.468 -1.659 2.601", "F -0.282 -1.110 0.381", "F -1.832 -0.970 2.271", "O -2.668 0.609 -0.751", "O -3.874 -1.276 0.515", "O -1.112 -0.351 -2.659", "O -0.979 1.073 1.049", "H 0.296 0.483 -1.745", "H 1.219 1.865 -1.678", "H 3.856 1.826 0.377", "H 4.243 1.029 -1.063", "H 3.218 -1.798 -0.847", "H 1.534 -1.925 -0.985", "H 2.174 -0.120 2.119", "H -1.083 -1.322 -2.684", "H -3.222 -0.158 -0.361", "H 1.554 1.342 1.778", "H -1.976 0.844 0.009", "H -3.182 -1.314 1.213", "H -3.856 -2.145 0.085", "H -1.296 -0.074 -3.571", "H -2.134 0.235 -1.518", "H -1.225 1.804 1.635", "H 0.152 1.487 -0.446"], "saddle 5": ["N -0.599 -1.466 0.954", "Si -0.578 -0.668 -0.660", "N 1.038 0.146 -0.674", "N -0.759 -1.833 -1.840", "N -1.700 0.616 -0.601", "Si -1.537 2.039 1.462", "F -3.140 2.330 1.082", "F 0.071 1.530 1.506", "F -1.436 3.082 2.729", "F -1.089 3.141 0.266", "O 1.974 -2.196 1.675", "O -1.935 0.578 2.254", "O 3.070 -1.826 -0.876", "O 0.744 2.681 -1.848", "H -1.051 -0.805 1.642", "H -1.158 -2.329 0.957", "H 1.044 0.970 -1.324", "H 1.824 -0.500 -0.911", "H -0.246 -2.714 -1.843", "H -1.165 -1.619 -2.749", "H -1.611 1.317 -1.341", "H 4.002 -1.571 -0.973", "H 0.115 2.978 -1.161", "H -2.683 0.338 -0.554", "H 2.470 -2.106 0.830", "H -2.886 0.417 2.324", "H 1.239 0.559 0.249", "H 2.944 -2.566 -1.492", "H 2.404 -1.580 2.288", "H 0.267 2.787 -2.686", "H 0.366 -1.728 1.311"], "the products' complex": ["N -1.053 -0.906 0.441", "Si -0.138 -0.192 1.838", "N 1.129 -1.103 2.426", "N -1.300 0.202 2.965", "N 0.645 1.206 0.978", "Si 2.464 -1.552 -1.411", "F 2.434 0.044 -0.810", "F 2.503 -3.127 -1.998", "F 3.587 -1.100 -2.500", "F 2.998 -2.062 0.046", "O -3.132 0.793 -0.265", "O -0.133 0.958 -2.880", "O -1.055 2.452 -0.839", "O 0.822 -1.413 -1.709", "H -1.437 -1.831 0.679", "H -1.878 -0.307 0.151", "H 0.982 -1.840 3.114", "H 2.020 -1.201 1.941", "H -1.067 0.450 3.925", "H -2.259 0.439 2.720", "H 1.403 0.889 0.338", "H -0.017 1.765 0.376", "H -3.656 1.064 0.505", "H 1.076 1.864 1.642", "H 0.175 0.113 -2.483", "H -0.819 0.702 -3.516", "H -0.727 1.979 -1.652", "H -1.009 3.400 -1.033", "H -2.534 1.554 -0.458", "H 0.427 -2.191 -2.134", "H -0.451 -1.049 -0.399"]}, "run_times": ["search by a learned potential (OrbMol-v2) plus a model of solvation (31 atoms): 704 s on 32 vCPUs (AMD EPYC).", "convergence of saddles, with the descents to their ends, by B3LYP-D4 in C-PCM water, in PySCF, 13 runs (31 atoms): 328 to 1,251 s each on 16 vCPUs (AMD EPYC, Intel Xeon).", "relaxation of the lowest candidates by B3LYP-D4 in C-PCM water, in PySCF, 8 runs (31 atoms): 50 to 660 s each on 16 vCPUs (AMD EPYC, Intel Xeon).", "vibrations by B3LYP-D4 in C-PCM water, in PySCF, 11 runs (31 atoms): 637 to 1,411 s each on 32 vCPUs (AMD EPYC, Intel Xeon).", "def2-TZVPD single points in PySCF, in four functionals in SMD water, and in ωB97M-V also in C-PCM and a vacuum, 14 runs (31 atoms): 675 to 974 s each on 8 vCPUs (AMD EPYC, Intel Xeon).", "search by a learned potential (OrbMol-v2) plus a model of solvation, 3 runs (13 to 16 atoms): 157 to 392 s each on 16 vCPUs (AMD EPYC, Intel Xeon).", "relaxation of the lowest candidates by B3LYP-D4 in C-PCM water, in PySCF (16 atoms): 146 s on 8 vCPUs (Intel Xeon).", "vibrations by B3LYP-D4 in C-PCM water, in PySCF (16 atoms): 237 s on 16 vCPUs (AMD EPYC).", "relaxation of the lowest candidates by B3LYP-D4 in C-PCM water, in PySCF, 4 runs (2 to 15 atoms): 12 to 165 s each on 4 vCPUs (AMD EPYC, Intel Xeon).", "vibrations by B3LYP-D4 in C-PCM water, in PySCF, 4 runs (2 to 15 atoms): 7 to 311 s each on 4 vCPUs (AMD EPYC).", "search by a learned potential (OrbMol-v2) plus a model of solvation, 2 runs (2 to 5 atoms): 11 to 22 s each on 4 vCPUs (AMD EPYC, Intel Xeon).", "def2-TZVPD single points in PySCF, in four functionals in SMD water, and in ωB97M-V also in C-PCM and a vacuum, 5 runs (2 to 16 atoms): 11 to 313 s each on 4 vCPUs (AMD EPYC, Intel Xeon)."]}